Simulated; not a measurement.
{"formula": "Hf2ZrSb", "space_group": "Cmcm", "property": "orbital make-up of the electronic states", "method": {"name": "r²SCAN, with Löwdin's projections of the states", "program": "our DFT code", "known_error": "In our tests on 61 crystals, our DFT code and VASP agreed within 0.05 eV on a centre and 1 point on a share nine times in ten, but another choice of orbitals often changes a share by 10 to 60% of itself, and typically moves a centre by 0.1 eV, or by 0.3 for an early metal's d and 0.7 for a metal's p."}, "notes": ["Our DFT code projects the states on free atoms' orbitals, made orthogonal by Löwdin's method, and our own script averages over energy, so counts and shares are approximate.", "A shell's centre is the mean energy of the middle 80% of its filled states, over all its element's atoms, and its marks are the means around their 10% and 90% points. Its count includes its share of the bonds, so a formally empty shell has one too.", "Energies are from the Fermi level, and states are counted down to −17 eV. A shell may have gaps between its marks, so its centre is a mean and needn't be a level. Weight in a distant band can pull a mark far out, and the centre too.", "Densities of states are of both spins, and are converged to about 5%, except beside narrow peaks and in dips. Those at the Fermi level are averaged over about 0.1 eV, so beside a steep edge they take in its tail.", "The rest of the states lies in shells that aren't named, such as most elements' outer s, or in no orbital, as between the atoms. Most metals' empty p shells aren't projected on, so their neighbours' counts and shares take in part of that weight.", "These states are calculated without spin–orbit coupling, which would split Hf 5d and Sb 5p."], "values": {"filled_shells": {"Hf 5d": {"electrons_per_atom": 3.1, "centre_eV": -1.73, "lower_mark_eV": -5.2, "upper_mark_eV": -0.4}, "Zr 4d": {"electrons_per_atom": 3.1, "centre_eV": -1.61, "lower_mark_eV": -4.4, "upper_mark_eV": -0.5}, "Sb 5s": {"electrons_per_atom": 1.4, "centre_eV": -10.57, "lower_mark_eV": -11.3, "upper_mark_eV": -7.7}, "Sb 5p": {"electrons_per_atom": 3.6, "centre_eV": -3.93, "lower_mark_eV": -5.6, "upper_mark_eV": -1.6}}, "states_at_the_fermi_level_per_eV_per_atom": 0.51, "mean_states_per_eV_per_atom_in_ranges_from_the_fermi_level": {"−1.5 to 0 eV": 1.03, "−0.3 to 0 eV": 0.53, "0 to 0.3 eV": 0.51, "0 to 1.5 eV": 0.77}, "shares_at_the_fermi_level_percent": {"Hf 5d": 63, "Zr 4d": 26, "Sb 5p": 2, "Sb 5s": 1, "the rest": 8}, "states_at_the_fermi_level_per_eV_per_atom_of_its_element": {"Hf 5d": 0.65, "Zr 4d": 0.54, "Sb 5s": 0.012, "Sb 5p": 0.046}}, "structure": {"cell": {"a": 3.664, "b": 10.839, "c": 9.07}, "sites": [["Hf", "8f", 0, 0.1328, 0.0325], ["Zr", "4c", 0, 0.4446, 0.25], ["Sb", "4c", 0, 0.7286, 0.25]], "relaxed_in": "r²SCAN", "starting_structure": "a calculated one from the Alexandria database"}, "ground_state": {"method": "r²SCAN", "program": "our DFT code", "energy_above_hull_meV_per_atom": 37, "magnetic_order": "none"}, "notes_on_the_results": {"notes": ["Within 1.5 eV of the Fermi level the density of states, per eV and atom and averaged over about 0.1 eV, is highest (1.70) at −1.10 eV. It stays above half of that from −1.58 to −0.58 eV, which reaches beyond those 1.5 eV. Within 1.5 eV of the Fermi level it is lowest (0.51) at +0.20 eV.", "The remaining notes are on the crystal's structure and ground state.", "Another structure of this formula, one from Alexandria in space group P2_1/m, lies 30 meV per atom below the crystal."]}, "run_times": {"this_property": ["Our DFT code, r²SCAN single point with density of states (8 atoms, 400 k-points, 2,888-point k-mesh for the density of states): 32 s on 16 vCPUs (AMD EPYC)."]}}